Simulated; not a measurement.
{"formula": "HoCuS2", "space_group": "Pnma", "property": "point defect", "of": {"defect": "Ho on Cu's site"}, "method": {"name": "HSE06 supercell at one k-point, with the atoms held where r²SCAN left them after a search in PBEsol, and corrected for its size, with the 4f electrons of Ho held in the core, as many as Ho³⁺ has", "program": "VASP 6.6.1, with our DFT code for the band gap and the permittivities, and pydefect 0.10.1 for the correction", "known_error": "This sort of defect wasn't checked systematically, but donors' levels deeper than 0.1 eV were 0.3 eV from measured ones on average, and anion vacancies' 0.5 eV; any level at which the 4f shell of Ho gains or loses an electron is missing, and so is any charge that needs one."}, "notes": ["Charges from +2 to −4 were calculated, in a supercell of 64 atoms whose images lie 10.0 Å apart. There, at one mean-value k-point, away from Γ, VASP relaxed 29 defect structures with PBEsol, and then, with r²SCAN, the best at each charge that the defect held. A relaxation stops, often at its first step in the second functional, once it is predicted to gain under 4 meV more in the first or 8 meV in the second, and that gain is counted. One that runs out of steps may have up to 50 meV left. The size correction (after Kumagai and Oba) uses a static permittivity of 13.4 to 16.3 by axis.", "Each charge's spin was chosen at a k-point that splits degenerate levels, and in PBEsol unless another came close there, so a higher one may be the true one. Only the nearest neighbours are listed, so longer bonds may be left out.", "The remaining notes are on the crystal's structure and ground state.", "Ho is calculated as trivalent, with its 4f electrons held in the core, so their moment and levels are left out. Its PAW file is pslibrary's, regenerated with an added f projector that was set by agreement with VASP.", "r²SCAN puts Cu's and Ag's filled d levels too high, so such a compound's gap is typically 0.6 to 1.1 eV too narrow, and can close."], "caution": "Some of these results are doubtful; see the notes after them.", "values": {"host_band_gap_eV": 2.63, "stable_charges": [2, 1, 0, -1], "transition_levels": [{"charges": "+2/+1", "above_valence_band_eV": 2.0, "below_conduction_band_eV": 0.63}, {"charges": "+1/0", "above_valence_band_eV": 2.25, "below_conduction_band_eV": 0.38}, {"charges": "0/-1", "above_valence_band_eV": 2.55, "below_conduction_band_eV": 0.08}]}, "structure": {"cell": {"a": 13.345, "b": 3.925, "c": 6.225}, "sites": [["Ho", "4c", 0.1342, 0.25, 0.0009], ["Cu", "4c", 0.4562, 0.25, 0.1225], ["S", "4c", 0.2965, 0.25, 0.258], ["S", "4c", 0.4606, 0.25, 0.7452]], "relaxed_in": "r²SCAN", "starting_structure": "a measured one from the Crystallography Open Database"}, "ground_state": {"method": "r²SCAN", "program": "our DFT code", "energy_above_hull_meV_per_atom": 0, "magnetic_order_without_4f_moments": "none"}, "notes_on_the_results": {"notes": ["VASP then ran HSE06 on six of the defect's structures and on the perfect cell, with the atoms held. Those are the states that were stable in r²SCAN or might become so, and the hybrid hasn't tested any other charge. The valence-band top is the perfect cell's highest level, moved by r²SCAN's step from its k-point to the true top, and the gap of 2.6 eV is HSE06's by our DFT code. The 4f electrons of Ho are held in the core, so any band edge, level or trapping that they would bring is left out.", "As the Fermi level rises through the gap, the defect's charge goes from +2 to +1, then 0, then −1. (+2/+1) lies 2.00 eV above the valence-band top and 0.63 eV below the conduction-band bottom. (+1/0) lies 2.25 eV above the valence-band top and 0.38 eV below the conduction-band bottom. (0/−1) lies 2.55 eV above the valence-band top and 0.08 eV below the conduction-band bottom.", "Counting from the valence-band top, the study from r²SCAN's energies, in the same gap, has (+2/+1) at 1.93 eV; (+1/0) unsettled at 2.39 eV. That study's energy at a charge of +1 isn't plain r²SCAN's, whose self-interaction tends to spread a carrier. The trapped electron's energy is taken from its orbital, as calculated in the same structure without that carrier. Not all of that study's levels are settled.", "At a charge of +2, it has 4 S at 2.50 to 2.62 Å and 2 Cu at 3.03 Å, where Cu had 4 S at 2.29 to 2.40 Å and 2 Cu at 2.75 Å, and lies 0.6 Å off the site. At a charge of +1, with one unpaired electron and 46% of the atoms' spin on two Ho, it has 4 S at 2.49 to 2.59 Å, where Cu had 4 S at 2.29 to 2.40 Å and 2 Cu at 2.75 Å (of which 2 Cu are now 3.11 Å away), and lies 0.3 Å off the site. At a charge of 0, it has 4 S at 2.48 to 2.61 Å and 1 Cu at 3.02 Å, where Cu had 4 S at 2.29 to 2.40 Å and 2 Cu at 2.75 Å (of which 1 Cu is now 3.03 Å away), and lies 0.3 Å off the site. At a charge of −1, with three unpaired electrons and 58% of the atoms' spin on three Ho, it has 4 S at 2.54 to 2.62 Å, where Cu had 4 S at 2.29 to 2.40 Å and 2 Cu at 2.75 Å (of which 2 Cu are now 3.15 Å away), and lies 0.3 Å off the site.", "With self-interaction taken out, the study in r²SCAN traps an electron 0.70 eV from the conduction-band bottom, at a charge of +1. Methods can differ by half an eV or more on such a carrier, even on one structure.", "In r²SCAN another spin lay about as low at a charge of 0. The hybrid wasn't run with that spin, so such a charge may be more stable than it seems here.", "The level (0/−1) lies so near the conduction-band bottom that the charge −1 may not be stable. HSE06 often makes so wide a gap too narrow, by a few tenths of an eV or, in the widest, by over 2 eV, so levels may lie further from one edge or both than is given, and one just inside the true gap may be missed."]}, "run_times": {"this_property": ["Our DFT code, r²SCAN single point (16 atoms, 30 k-points): 13 s on 4 vCPUs (AMD EPYC).", "Our DFT code, HSE06 single point with band energies (16 atoms, 30 k-points, bands at 4 k-points): 3.0 min on 16 vCPUs (AMD EPYC).", "Our DFT code, r²SCAN single point with band energies (16 atoms, 64 k-points, bands at 4 k-points): 20 s on 4 vCPUs (AMD EPYC).", "Our DFT code, r²SCAN DFPT Γ-point phonons, permittivity and Born charges with their ground state (16 atoms, 48 k-points, 384-point k-mesh for the field's response in a reduced basis): 8.2 min on 16 vCPUs (AMD EPYC).", "pydefect, finite-size charge corrections, 44 runs: 2 to 5 s each on 4 vCPUs, summing to 1.9 min.", "Its runs, timed or not, include those on the perfect crystal, and the semilocal search for the defect's structures."]}}